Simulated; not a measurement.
{"formula": "Ta2Ru3Ga", "space_group": "Cmmm", "property": "Bader charges", "method": {"name": "r²SCAN, with Bader's analysis of the density", "program": "our DFT code", "known_error": "In our tests on over 100 crystals, our DFT code's and VASP's mean charges of an element differed by 0.01 e in the median, and by about 0.3 e at most, in perchlorates, where our DFT code's match a calculation with all the electrons."}, "notes": ["Sites are numbered by element in the order of the structure's list, and are given only where an element's atoms differ by 0.05 e or more.", "A Bader charge is not an oxidation state: in a salt it's usually smaller, and in an alloy it also counts how the atoms share the space.", "Our own script averages the atoms' charges, and gives any maximum of the density on a bond between two like atoms of a non-metal or metalloid to those atoms.", "Electrons between the atoms, as in an electride, count as an atom's unless the density has a maximum there.", "The values leave out spin–orbit coupling."], "structure": {"cell": {"a": 4.327, "b": 13.018, "c": 3.19}, "sites": [["Ta", "4i", 0, 0.3365, 0], ["Ru", "2c", 0.5, 0, 0.5], ["Ru", "4j", 0, 0.1663, 0.5], ["Ga", "2a", 0, 0, 0]], "relaxed_in": "r²SCAN", "starting_structure": "a calculated one from the Alexandria database"}, "values": {"mean_charges_e": {"Ta": 1.31, "Ru": -1.0, "Ga": 0.36}, "charges_of_unlike_sites_e": {"Ru1": -0.93, "Ru2": -1.03}, "mean_basin_volumes_Å3": {"Ta": 12.8, "Ru": 17.4, "Ga": 12.1}}, "ground_state": {"method": "r²SCAN", "program": "our DFT code", "energy_above_hull_meV_per_atom": 98, "magnetic_order": "none"}, "run_times": {"this_property": ["Our DFT code, r²SCAN single point with Bader charges (6 atoms, 972 k-points): 39 s on 4 vCPUs (Intel Xeon)."]}}